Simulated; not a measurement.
{"formula": "CsPbF3", "space_group": "R3c", "property": "effective masses", "method": {"name": "r²SCAN without spin–orbit coupling or phonons, as the bare bands' conductivity masses, averaged over each edge's carriers at 300 K", "program": "The DFT code and BoltzTraP2 26.3.1", "known_error": "Without spin–orbit coupling, masses in compounds of Tl, Pb, Bi, Po or At can be far off, and in our tests on two lead chalcogenides were about four times the measured ones or more."}, "notes": ["A carrier's mass is the harmonic mean over directions.", "The distance to the next band is the least at one k-point, among the states within 0.1 eV of the edge.", "Spin–orbit coupling on its heavy atoms can change the masses markedly.", "Coordinates of k are in the reciprocal axes of the conventional cell.", "The remaining notes are on the crystal's structure and ground state.", "Without spin–orbit coupling, the gap in r²SCAN of a halide of Tl or Pb is typically about 10% too narrow.", "With spin–orbit coupling a gap in r²SCAN is usually too narrow, so it needn't be nearer the real one than the gap without."], "structure": {"cell": {"a": 6.911, "c": 16.019}, "sites": [["Cs", "6a", 0, 0, 0], ["Pb", "6a", 0, 0, 0.2495], ["F", "18b", 0.04, 0.4622, 0.008]], "relaxed_in": "r²SCAN", "starting_structure": "a measured one from the Crystallography Open Database"}, "values": {"electron_mass_mₑ": 0.98, "electron_masses_by_direction_mₑ": {"in the ab plane": 1.1, "along c": 0.76}, "electron_density_of_states_mass_mₑ": 2.1, "effective_density_of_conduction_states_at_300_K_per_cm3": 7.4e+19, "conduction_bottom_at": "near k = (0.06, 0.05, 0.03)", "distance_to_the_next_conduction_band_eV": 0.0, "hole_mass_mₑ": 0.72, "hole_masses_by_direction_mₑ": {"in the ab plane": 0.71, "along c": 0.74}, "hole_density_of_states_mass_mₑ": 0.7, "effective_density_of_valence_states_at_300_K_per_cm3": 1.5e+19, "valence_top_at": "Γ", "distance_to_the_next_valence_band_eV": 2.36}, "ground_state": {"method": "r²SCAN", "program": "dft", "energy_above_hull_meV_per_atom": 0, "magnetic_order": "none"}, "run_times": {"this_property": ["r²SCAN single point with band energies, 3 runs (10 atoms, 50 k-points): from 7 s (bands at 1 k-point) to 17 s (bands at 19 k-points) on 4 vCPUs (AMD EPYC), summing to 37 s.", "r²SCAN single point with band energies, 4 runs (10 atoms, 50 k-points): from 14 s (bands at 256 k-points) to 22 s (bands at 320 k-points) on 16 vCPUs (AMD EPYC), summing to 69 s.", "BoltzTraP2, band interpolation and Boltzmann transport (10 atoms, 4 bands, 512 irreducible k-points): 19 s on 4 vCPUs (Intel Xeon).", "Together these used 22 vCPU-minutes."]}}